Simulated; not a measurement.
{"formula": "MnSc2Se4", "space_group": "C2/m", "property": "band gap", "method": {"name": "HSE06, without phonons or spin–orbit coupling", "program": "dft", "known_error": "In our tests on eight chalcogenides of divalent manganese, HSE06 missed the measured gap by 0.3 eV on average, and was about 1 eV too narrow in the one oxide."}, "notes": ["Whether the gap is direct is judged in the zone of the magnetic cell, which is twice as large as the crystal's primitive cell and folds its bands.", "The remaining notes are on the crystal's structure and ground state.", "r²SCAN can choose the wrong magnetic order, or give one to a crystal that really has none."], "structure": {"cell": {"a": 14.194, "b": 3.839, "c": 6.692, "beta": 117.64}, "sites": [["Mn", "2a", 0, 0, 0], ["Sc", "4i", 0.2634, 0, 0.2758], ["Se", "4i", 0.1221, 0, 0.4443], ["Se", "4i", 0.3684, 0, 0.0244]], "relaxed_in": "r²SCAN", "starting_structure": "a calculated one from the Alexandria database"}, "values": {"band_gap_eV": 1.69, "gap_type": "direct", "least_direct_gap_eV": 1.69}, "ground_state": {"method": "r²SCAN", "program": "dft", "energy_above_hull_meV_per_atom": 15, "band_gap_eV": 1.03, "magnetic_order": "antiferromagnetic"}, "notes_on_the_results": {"notes": ["The remaining notes are on the crystal's structure and ground state.", "The crystal lies 15 meV per atom above another structure of this formula, one from the Materials Project in space group Fd-3m."]}, "run_times": {"this_property": ["HSE06 single point with band energies (14 atoms, 30 k-points, bands at 6 k-points, spin-polarised): 45 s on 16 vCPUs (AMD EPYC)."]}}